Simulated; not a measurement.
{"formula": "BaYSe2", "space_group": "R3m", "property": "orbital make-up of the electronic states", "method": {"name": "r²SCAN+rVV10, with Löwdin's projections of the states", "program": "our DFT code", "known_error": "In our tests on 61 crystals, our DFT code and VASP agreed within 0.05 eV on a centre and 1 point on a share nine times in ten, but another choice of orbitals often changes a share by 10 to 60% of itself, and typically moves a centre by 0.1 eV, or by 0.3 for an early metal's d and 0.7 for a metal's p."}, "notes": ["Our DFT code projects the states on free atoms' orbitals, made orthogonal by Löwdin's method, and our own script averages over energy, so counts and shares are approximate.", "A shell's centre is the mean energy of the middle 80% of its filled states, over all its element's atoms, and its marks are the means around their 10% and 90% points. Its count includes its share of the bonds, so a formally empty shell has one too.", "Energies are from the Fermi level, and states are counted down to −17 eV. A shell may have gaps between its marks, so its centre is a mean and needn't be a level. Weight in a distant band can pull a mark far out, and the centre too.", "Densities of states are of both spins, and are converged to about 5%, except beside narrow peaks and in dips. Those at the Fermi level are averaged over about 0.1 eV, so beside a steep edge they take in its tail.", "The rest of the states lies in shells that aren't named, such as most elements' outer s, or in no orbital, as between the atoms. Most metals' empty p shells aren't projected on, so their neighbours' counts and shares take in part of that weight.", "The empty d shell of Ba is projected on for the shares, and not for the counts.", "The d shells of Ba and Y are wide enough to take in part of the neighbours' states, so their weight in the filled states and at the Fermi level can be too high.", "These states are calculated without spin–orbit coupling, which would split Ba 5p and Se 4p."], "caution": "The crystal's structure or ground state is in some doubt; see the notes after the results.", "structure": {"cell": {"a": 4.171, "c": 22.969}, "sites": [["Ba", "3a", 0, 0, 0], ["Y", "3a", 0, 0, 0.1726], ["Se", "3a", 0, 0, 0.5744], ["Se", "3a", 0, 0, 0.7665]], "relaxed_in": "r²SCAN+rVV10", "starting_structure": "a calculated one from the Alexandria database"}, "values": {"filled_shells": {"Ba 5p": {"electrons_per_atom": 6.0, "centre_eV": -14.57, "lower_mark_eV": -15.5, "upper_mark_eV": -13.7}, "Y 4d": {"electrons_per_atom": 2.0, "centre_eV": null, "lower_mark_eV": null, "upper_mark_eV": -0.2}, "Se 4p": {"electrons_per_atom": 5.0, "centre_eV": -4.32, "lower_mark_eV": -5.4, "upper_mark_eV": -3.4}}, "states_at_the_fermi_level_per_eV_per_atom": 0.6, "mean_states_per_eV_per_atom_in_ranges_from_the_fermi_level": {"−1.5 to 0 eV": 0.17, "−0.3 to 0 eV": 0.5, "0 to 0.3 eV": 0.57, "0 to 1.5 eV": 0.66}, "shares_at_the_fermi_level_percent": {"Ba 5d": 45, "Y 4d": 40, "Se 4p": 5, "the rest": 10}, "states_at_the_fermi_level_per_eV_per_atom_of_its_element": {"Ba 5d": 1.08, "Y 4d": 0.96, "Se 4p": 0.059}}, "ground_state": {"method": "r²SCAN+rVV10", "program": "our DFT code", "energy_above_hull_meV_per_atom": 74, "magnetic_order": "none"}, "notes_on_the_results": {"notes": ["Part of Y 4d lies far down, among the s bands, which pull its lower mark down to −11.5 eV, and can pull its centre too, which comes out at −4.04 eV, so neither is given as a value.", "Within 1.5 eV of the Fermi level the density of states, per eV and atom and averaged over about 0.1 eV, is highest (1.10) at +1.35 eV. Unaveraged, it is under 0.002, as in a gap or a very light band, from about −2.93 to −0.93 eV.", "The remaining notes are on the crystal's structure and ground state.", "Another structure of this formula, one from Alexandria in space group R-3m, lies 67 meV per atom below the crystal."]}, "run_times": {"this_property": ["Our DFT code, r²SCAN+rVV10 single point with density of states, 2 runs (4 atoms, 10×10×10 k-mesh, 18×18×18 k-mesh for the density of states): 20 to 32 s each on 16 vCPUs.", "Of these, the runs added for the analysis of the shells (methods run: r²SCAN+rVV10) used 5.3 vCPU-minutes.", "Of these, the runs added for the analysis of the Fermi level (methods run: r²SCAN+rVV10) used 8.5 vCPU-minutes.", "A calculation may also rest on runs that weren't added for it."]}}